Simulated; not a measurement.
{"formula": "BiP3O9", "space_group": "P2_1/c", "property": "elastic stiffness", "method": {"name": "r²SCAN, from the stresses under strains of about 1% with the atoms relaxed, at 0 K", "program": "dft", "known_error": "In our tests of r²SCAN on semiconductors and insulators without moments, the bulk modulus was typically 6% from the measured one (167 crystals), and the shear modulus 4%, mostly too high (57)."}, "notes": ["The constants are the independent ones, in Voigt's notation, with x along a and y in the plane of a and b.", "The first three moduli are a polycrystal's, as Hill's means of Reuss's and Voigt's bounds, and they give the sound speeds and the Debye temperature. The hydrostatic bulk modulus is a single crystal's, in the limit of zero pressure. The minimum conductivity is Cahill's estimate of what vibrations alone would carry in the same solid fully disordered, at high temperature, and isn't the crystal's.", "An elastically stable crystal can still have unstable vibrations.", "The values leave out spin–orbit coupling.", "The remaining notes are on the crystal's structure and ground state.", "With spin–orbit coupling a gap in r²SCAN is usually too narrow, so it needn't be nearer the real one than the gap without."], "caution": "Some of these results are doubtful; see the notes after them.", "values": {"bulk_modulus_GPa": 61.6, "shear_modulus_GPa": 25.8, "young_modulus_GPa": 67.8, "poisson_ratio": 0.32, "elastically_stable": true, "elastic_constants_GPa": {"C11": 129, "C12": 24.2, "C13": 34.3, "C22": 130, "C23": 29.4, "C33": 130, "C44": 28.4, "C55": 16.2, "C66": 10.2, "C15": -4.2, "C25": -5.8, "C35": -8.1, "C46": -3.8}, "density_g_per_cm3": 4.31, "hydrostatic_bulk_modulus_GPa": 60.5, "bulk_modulus_bounds_GPa": [60.5, 62.8], "shear_modulus_bounds_GPa": [20.5, 31.0], "universal_anisotropy_index": 2.6, "bulk_over_shear_modulus": 2.39, "young_moduli_along_x_y_z_GPa": [118, 120, 115], "linear_compressibilities_along_x_y_z_per_TPa": [5.46, 5.76, 5.32], "longitudinal_sound_speed_km_per_s": 4.72, "transverse_sound_speed_km_per_s": 2.44, "mean_sound_speed_km_per_s": 2.73, "debye_temperature_K": 345, "minimum_lattice_thermal_conductivity_W_per_m_K": 0.96}, "structure": {"cell": {"a": 7.19, "b": 6.946, "c": 13.769, "beta": 93.43}, "sites": [["Bi", "4e", 0.242, 0.1366, 0.0677], ["P", "4e", 0.234, 0.6859, 0.3637], ["P", "4e", 0.2939, 0.1023, 0.3235], ["P", "4e", 0.2943, 0.6079, 0.1588], ["O", "4e", 0.0869, 0.6113, 0.4273], ["O", "4e", 0.189, 0.5946, 0.8428], ["O", "4e", 0.1978, 0.5866, 0.2602], ["O", "4e", 0.207, 0.0343, 0.5886], ["O", "4e", 0.2162, 0.1786, 0.228], ["O", "4e", 0.2838, 0.2312, 0.4083], ["O", "4e", 0.2981, 0.6863, 0.6307], ["O", "4e", 0.4299, 0.6596, 0.4032], ["O", "4e", 0.4991, 0.5302, 0.1898]], "relaxed_in": "r²SCAN", "starting_structure": "a measured one from the Crystallography Open Database"}, "ground_state": {"method": "r²SCAN", "program": "dft", "energy_above_hull_meV_per_atom": 0, "magnetic_order": "none"}, "notes_on_the_results": {"notes": ["The crystal is so anisotropic that its polycrystal's shear modulus, and what follows from that, is only a rough guide.", "The remaining notes are on the crystal's structure and ground state.", "The ground state's band edges weren't searched for again with spin–orbit coupling, so its gap with that may be too wide.", "Without spin–orbit coupling, a wide gap in r²SCAN of an oxide of Bi is typically within about 10% of the measured edge of absorption."]}, "run_times": {"this_property": ["r²SCAN relaxation in a fixed cell for the elastic constants, 9 runs (52 atoms, 36 k-points): from 27 s (4 steps) to 88 s (8 steps) on 16 vCPUs (AMD EPYC), summing to 9.1 min."]}}